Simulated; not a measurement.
{"formula": "Cs3Sb2(NO3)3F6", "space_group": "C2/c", "property": "surface energy and band edges", "of": {"face": "(1 0 0)", "termination": "O, with O at 0.49 Å and CsNF at 0.64 Å beneath it as cut"}, "method": {"name": "r²SCAN on a slab, with HSE06 for the band edges that are marked so", "program": "dft", "known_error": "In our tests on ten faces, ionisation energies were on average 0.4 eV off in HSE06 and 0.8 in r²SCAN, and up to 1.1 and 1.7 too low (MgO), and seven faces' affinities 0.3 and 0.4 eV off on average, and up to 0.9 and 1.2; the surface energy is untested."}, "notes": ["The cut breaks 15.9 Cs–O (3.20 to 3.53 Å) and 5.3 Cs–F (3.12 Å) bonds per nm², for the two new faces together.", "The slab is bare and stoichiometric. A learned potential (PET-OMat) chose its cut and starting positions, from which r²SCAN relaxed it, with its middle held. A reconstruction may have been missed.", "The values leave out spin–orbit coupling.", "The remaining notes are on the crystal's structure and ground state.", "The gap in r²SCAN is typically 20 to 30% too narrow, by our tests."], "caution": "Some of these results are doubtful; see the notes after them.", "values": {"surface_energy_J_per_m2": 0.15, "ionisation_energy_eV": 6.44, "electron_affinity_eV": 2.76, "ionisation_energy_hse06_eV": 7.03, "electron_affinity_hse06_eV": 2.35, "gap_at_face_eV": 3.68, "tensile_surface_stress_averaged_over_directions_N_per_m": 0.0, "outer_atoms_move_out_from_slab_middle_A": {"O": -0.14}}, "structure": {"cell": {"a": 22.103, "b": 7.617, "c": 9.897, "beta": 90.56}, "sites": [["Cs", "4a", 0, 0, 0], ["Cs", "8f", 0.1868, 0.1312, 0.3442], ["Sb", "8f", 0.1145, 0.3529, 0.7201], ["N", "4e", 0, 0.3868, 0.25], ["N", "8f", 0.1872, 0.3676, 0.9941], ["O", "4e", 0, 0.5556, 0.25], ["O", "8f", 0.0439, 0.3082, 0.2016], ["O", "8f", 0.1525, 0.2444, 0.9575], ["O", "8f", 0.1928, 0.4031, 0.1173], ["O", "8f", 0.2149, 0.4545, 0.9079], ["F", "8f", 0.073, 0.1281, 0.7496], ["F", "8f", 0.0892, 0.3351, 0.5296], ["F", "8f", 0.1833, 0.2078, 0.6625]], "relaxed_in": "r²SCAN", "starting_structure": "a measured one from the Crystallography Open Database", "slab": {"atoms": 92, "thickness_A": 22.1, "surface_cell": {"a": 7.62, "b": 9.9, "gamma": 90.0}}}, "ground_state": {"method": "r²SCAN", "program": "dft", "energy_above_hull_meV_per_atom": 87, "magnetic_order": "none"}, "notes_on_the_results": {"notes": ["The face is weakly bound and r²SCAN lacks long-range dispersion forces, so its surface energy may be too low."]}, "run_times": {"this_property": ["The learned potential PET-OMat, first guess at the structure, which DFT may not use (46 atoms): 14 s on 4 vCPUs (AMD EPYC).", "The learned potential PET-OMat, screening and relaxations of candidate slabs, 7 runs: from 16 s (at most 128 atoms) to 16 min (at most 200 atoms, 8 faces) on 16 vCPUs, summing to 46 min.", "r²SCAN relaxation in a fixed cell, 2 runs (6 k-points, cell with vacuum): 63 s (46 atoms, 8 steps) and 2.2 min (92 atoms, 6 steps) on 16 vCPUs (Intel Xeon).", "r²SCAN single point, 19 runs: from 11 s (46 atoms, 24 k-points) to 25 min (138 atoms, 40 k-points, cell with vacuum) on 16 vCPUs, summing to 94 min.", "r²SCAN single point (46 atoms, 4 k-points, cell with vacuum): 26 s on 4 vCPUs (AMD EPYC).", "r²SCAN single point with band energies, 2 runs: 13 s (46 atoms, 15 k-points, bands at 1 k-point) and 70 s (92 atoms, 9 k-points, bands at 14 k-points, cell with vacuum) on 16 vCPUs (Intel Xeon).", "r²SCAN single point with band energies (46 atoms, 6 k-points, bands at 1 k-point): 13 s on 4 vCPUs (AMD EPYC).", "HSE06 single point with band energies (46 atoms, 6 k-points, bands at 2 k-points): 27 s on 32 vCPUs (AMD EPYC).", "HSE06 single point (46 atoms, 4 k-points, cell with vacuum): 1.8 min on 16 vCPUs (Intel Xeon).", "Together these used 39 vCPU-hours.", "These runs were for 6 cuts of its faces together."]}}